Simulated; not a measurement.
{"formula": "Cu2AgAu4", "space_group": "Pbam", "property": "plasma frequency and Fermi velocity", "method": {"name": "r²SCAN", "program": "The DFT code and BoltzTraP2 26.3.1", "known_error": "In our tests on 28 metals, its plasma frequencies missed the measured ones by 13% in the median and were mostly too high, most of all in the magnets Fe and FeSn, at 1.7 and 2.6 times the measured."}, "notes": ["BoltzTraP2 interpolated the bands from 2730 irreducible k-points. The sums over the Fermi surface are at 300 K, without spin–orbit coupling. The plasma frequency is Drude's, unscreened. All electrons are taken to have one mean free path λ, which isn't calculated. Correlations that make electrons heavier are left out."], "structure": {"cell": {"a": 5.373, "b": 10.338, "c": 4.183}, "sites": [["Cu", "4g", 0.167, 0.1458, 0], ["Ag", "2b", 0, 0, 0.5], ["Au", "4g", 0.1822, 0.4041, 0], ["Au", "4h", 0.0786, 0.7258, 0.5]], "relaxed_in": "r²SCAN", "starting_structure": "a calculated one from the Alexandria database"}, "values": {"plasma_frequency_eV": 6.89, "rms_fermi_velocity_1e5_m_per_s": 10.3, "resistivity_times_mean_free_path_1e-16_ohm_m2": 11.2, "lowest_plasma_frequency_eV": 6.15, "highest_plasma_frequency_eV": 7.78, "resistivity_times_mean_free_path_along_best_axis_1e-16_ohm_m2": 8.99, "resistivity_times_mean_free_path_along_worst_axis_1e-16_ohm_m2": 13.6}, "ground_state": {"method": "r²SCAN", "program": "dft", "energy_above_hull_meV_per_atom": 78, "magnetic_order": "none"}, "notes_on_the_results": {"notes": ["The plasma frequency is 7.78 eV along a, 6.64 along b and 6.15 along c, with a root mean square of 6.89. On their own k-mesh, these sums have 0.29 states per eV and atom at the Fermi level.", "The resistivity times λ is 8.99 × 10⁻¹⁶ Ω m² along a, 12.1 along b and 13.6 along c, with a harmonic mean of 11.2."]}, "run_times": {"this_property": ["r²SCAN single point with band energies, 14 runs (14 atoms, 210 k-points): from 22 s (bands at 72 k-points) to 67 s (bands at 518 k-points) on 16 vCPUs (Intel Xeon), summing to 11 min.", "BoltzTraP2, band interpolation and Boltzmann transport, 5 runs (14 atoms, 8 bands): from 13 s (72 irreducible k-points) to 55 s (2,730 irreducible k-points) on 4 vCPUs (AMD EPYC), summing to 2.0 min.", "Together these used 3.0 vCPU-hours."]}}